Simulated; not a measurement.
{"formula": "CaMnIn4O8", "space_group": "R3m", "property": "Bader charges", "method": {"name": "r²SCAN+U (U = 1.7 eV on Mn), with Bader's analysis of the density", "program": "our DFT code", "known_error": "In our tests on over 100 crystals, our DFT code's and VASP's mean charges of an element differed by 0.01 e in the median, and by about 0.3 e at most, in perchlorates, where our DFT code's match a calculation with all the electrons."}, "notes": ["Sites are numbered by element in the order of the structure's list, and are given only where an element's atoms differ by 0.05 e or more.", "A Bader charge is not an oxidation state: in a salt it's usually smaller, and in an alloy it also counts how the atoms share the space.", "Our own script averages the atoms' charges, and gives any maximum of the density on a bond between two like atoms of a non-metal or metalloid to those atoms.", "Electrons between the atoms, as in an electride, count as an atom's unless the density has a maximum there.", "The remaining notes are on the crystal's structure and ground state.", "r²SCAN+U can choose the wrong magnetic order, or give one to a crystal that really has none."], "caution": "The crystal's structure or ground state is in some doubt; see the notes after the results.", "structure": {"cell": {"a": 6.502, "c": 15.73}, "sites": [["Ca", "3a", 0, 0, 0], ["Mn", "3a", 0, 0, 0.3752], ["In", "3a", 0, 0, 0.7572], ["In", "9b", 0.164, 0.836, 0.2121], ["O", "3a", 0, 0, 0.1397], ["O", "3a", 0, 0, 0.6216], ["O", "9b", 0.1558, 0.8442, 0.4662], ["O", "9b", 0.1845, 0.8155, 0.9555]], "relaxed_in": "r²SCAN+U (U = 1.7 eV on Mn)", "starting_structure": "a calculated one from the Alexandria database"}, "values": {"mean_charges_e": {"Ca": 1.57, "Mn": 1.53, "In": 1.91, "O": -1.34}, "charges_of_unlike_sites_e": {"In1": 1.84, "In2": 1.93, "O1": -1.35, "O2": -1.3, "O3": -1.32, "O4": -1.37}, "mean_basin_volumes_Å3": {"Ca": 13.1, "Mn": 10.0, "In": 12.8, "O": 14.7}}, "ground_state": {"method": "r²SCAN+U", "program": "our DFT code", "energy_above_hull_meV_per_atom": 54, "magnetic_order": "antiferromagnetic", "kind_of_order_is_decided_in_this_method": false}, "notes_on_the_results": {"notes": ["The remaining notes are on the crystal's structure and ground state.", "The magnetic order is undecided, since the lowest states are too close to rank with confidence.", "The crystal comes out as a metal with its U, which suits insulators: a U favours moments, and an order of charges or orbitals that would open a gap can be missed."]}, "run_times": {"this_property": ["Our DFT code, r²SCAN+U single point with Bader charges (28 atoms, 256 k-points, spin-polarised): 1.8 min on 16 vCPUs (AMD EPYC)."]}}